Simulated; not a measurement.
{"series": "on several surfaces: RuO₄ dissociates at its bond to O", "what_changes": "the surface", "about": "These values are gathered from the members' own records, and the series may have further members that aren't given here. A pair of members is compared in the methods that have both. The methods disagree on it if two put it in opposite orders, each by more than any stated margin, and it's otherwise too close to tell if one is within that margin. Signs are counted likewise. A percentage is null where the mean size is within the margin. Agreement between methods doesn't show that they're right.", "quantities": [{"quantity": "the barrier from the lowest earlier minimum on the surface to the saddle, in eV", "methods_and_checks": ["Plane-wave PAW DFT on slabs in the DFT code, with no zero-point terms. A learned potential proposed the structures, r²SCAN+rVV10 converged them, and any other method is a single point on those. This sort of step missed our check against measurements. Against 10 barriers from the gas to the dissociation of H₂, CH₄ and NH₃ on elemental metals, derived from experiments, r²SCAN+rVV10 was off by 0.34 eV on average (55% of their mean size), and too low in 9. Of 24 differences over 0.3 eV between those cases, r²SCAN+rVV10 had the right sign in 24, and was off by 0.26 eV (35%) on average. Most of the references are for a rigid face, where ours relaxes. That of H₂ on Ru is on the way in from the gas, where ours is a later saddle. No precursor was checked. RPBE has no dispersion term, so can put a state that dispersion binds, as it does a large adsorbed molecule, far too high. The methods' agreement is therefore also counted without it."], "members": [{"member": "bare Al(111)", "note": "Other bonds changed too, so its value isn't this step's."}, {"member": "bare Cu(111)", "note": "Only a later part of the step has a saddle."}, {"member": "bare Ir(111)", "note": "Its own record lists a doubt.", "r²SCAN+rVV10": 0.38, "rev-vdW-DF2": 0.39, "RPBE": 0.31}, {"member": "bare Mo(110)", "note": "A path with no barrier was found."}, {"member": "bare Pt(111)", "note": "Its own record lists a doubt.", "r²SCAN+rVV10": 0.6, "rev-vdW-DF2": 0.64, "RPBE": 0.89}, {"member": "bare Rh(111)", "note": "Its value was withheld."}, {"member": "bare Ru(0001)", "note": "A path with no barrier was found."}, {"member": "bare Ta(110)", "note": "No saddle was found, and the barrier is unknown."}, {"member": "bare TiN(100)", "note": "Other bonds changed too, so its value isn't this step's."}, {"member": "bare W(110)", "note": "Its value was withheld."}, {"member": "bare cubic TaN(100), distorted", "note": "No saddle was found, and the barrier is unknown."}], "agreement": {"margin": 0.03, "all methods but RPBE": {"on_each_member's_sign": {"agree": 2, "disagree": 0}, "on_each_pair's_order": {"agree": 1, "disagree": 0}}, "all methods": {"on_each_member's_sign": {"agree": 2, "disagree": 0}, "on_each_pair's_order": {"agree": 1, "disagree": 0}}, "rev-vdW-DF2 against r²SCAN+rVV10": {"on_each_member's_sign": {"agree": 2, "disagree": 0}, "on_each_pair's_order": {"agree": 1, "disagree": 0}, "mean_difference": 0.025, "mean_absolute_difference_as_percent_of_the_mean_size": 5.1, "mean_absolute_difference_in_changes_between_members_as_percent_of_their_mean_size": 13.6}, "RPBE against r²SCAN+rVV10": {"on_each_member's_sign": {"agree": 2, "disagree": 0}, "on_each_pair's_order": {"agree": 1, "disagree": 0}, "mean_difference": 0.11, "mean_absolute_difference_as_percent_of_the_mean_size": 36.7, "mean_absolute_difference_in_changes_between_members_as_percent_of_their_mean_size": 163.6}}}, {"quantity": "the largest rise on the whole way from the reactants to the products, any desorption included, in eV", "methods_and_checks": ["Plane-wave PAW DFT on slabs in the DFT code, with no zero-point terms. A learned potential proposed the structures, r²SCAN+rVV10 converged them, and any other method is a single point on those. This sort of step missed our check against measurements. Against 10 barriers from the gas to the dissociation of H₂, CH₄ and NH₃ on elemental metals, derived from experiments, r²SCAN+rVV10 was off by 0.34 eV on average (55% of their mean size), and too low in 9. Of 24 differences over 0.3 eV between those cases, r²SCAN+rVV10 had the right sign in 24, and was off by 0.26 eV (35%) on average. Most of the references are for a rigid face, where ours relaxes. That of H₂ on Ru is on the way in from the gas, where ours is a later saddle. No precursor was checked. RPBE has no dispersion term, so can put a state that dispersion binds, as it does a large adsorbed molecule, far too high. The methods' agreement is therefore also counted without it."], "members": [{"member": "bare Al(111)", "note": "Other bonds changed too, so its value isn't this step's."}, {"member": "bare Cu(111)", "note": "Only a later part of the step has a saddle."}, {"member": "bare Ir(111)", "note": "Its own record lists a doubt.", "r²SCAN+rVV10": 0.38, "rev-vdW-DF2": 0.39, "RPBE": 0.31}, {"member": "bare Mo(110)", "note": "No saddle was found. Its own record lists a doubt.", "r²SCAN+rVV10": 0.0}, {"member": "bare Pt(111)", "note": "Its own record lists a doubt.", "r²SCAN+rVV10": 0.6, "rev-vdW-DF2": 0.64, "RPBE": 0.89}, {"member": "bare Rh(111)", "note": "Its value was withheld."}, {"member": "bare Ru(0001)", "note": "A path with no barrier was found. The rise from the adsorbed complex is unknown."}, {"member": "bare Ta(110)", "note": "No saddle was found, and the barrier is unknown."}, {"member": "bare TiN(100)", "note": "Other bonds changed too, so its value isn't this step's."}, {"member": "bare W(110)", "note": "Its value was withheld."}, {"member": "bare cubic TaN(100), distorted", "note": "No saddle was found, and the barrier is unknown."}], "agreement": {"margin": 0.03, "all methods but RPBE": {"on_each_member's_sign": {"agree": 2, "disagree": 0}, "on_each_pair's_order": {"agree": 1, "disagree": 0}}, "all methods": {"on_each_member's_sign": {"agree": 2, "disagree": 0}, "on_each_pair's_order": {"agree": 1, "disagree": 0}}, "rev-vdW-DF2 against r²SCAN+rVV10": {"on_each_member's_sign": {"agree": 2, "disagree": 0}, "on_each_pair's_order": {"agree": 1, "disagree": 0}, "mean_difference": 0.025, "mean_absolute_difference_as_percent_of_the_mean_size": 5.1, "mean_absolute_difference_in_changes_between_members_as_percent_of_their_mean_size": 13.6}, "RPBE against r²SCAN+rVV10": {"on_each_member's_sign": {"agree": 2, "disagree": 0}, "on_each_pair's_order": {"agree": 1, "disagree": 0}, "mean_difference": 0.11, "mean_absolute_difference_as_percent_of_the_mean_size": 36.7, "mean_absolute_difference_in_changes_between_members_as_percent_of_their_mean_size": 163.6}}}, {"quantity": "the saddle's energy from the gas, in eV", "methods_and_checks": ["Plane-wave PAW DFT on slabs in the DFT code, with no zero-point terms. A learned potential proposed the structures, r²SCAN+rVV10 converged them, and any other method is a single point on those. This sort of step missed our check against measurements. Against 10 barriers from the gas to the dissociation of H₂, CH₄ and NH₃ on elemental metals, derived from experiments, r²SCAN+rVV10 was off by 0.34 eV on average (55% of their mean size), and too low in 9. Of 24 differences over 0.3 eV between those cases, r²SCAN+rVV10 had the right sign in 24, and was off by 0.26 eV (35%) on average. Most of the references are for a rigid face, where ours relaxes. That of H₂ on Ru is on the way in from the gas, where ours is a later saddle. No precursor was checked. RPBE has no dispersion term, so can put a state that dispersion binds, as it does a large adsorbed molecule, far too high. The methods' agreement is therefore also counted without it."], "members": [{"member": "bare Al(111)", "note": "Its own record lists a doubt. Its path starts with one bond already parted, for which no saddle was located.", "r²SCAN+rVV10": -9.46, "rev-vdW-DF2": -8.67, "RPBE": -6.54}, {"member": "bare Cu(111)", "note": "Only a later part of the step has a saddle."}, {"member": "bare Ir(111)", "note": "Its own record lists a doubt.", "r²SCAN+rVV10": -3.02, "rev-vdW-DF2": -2.41, "RPBE": -0.96}, {"member": "bare Mo(110)", "note": "A path with no barrier was found."}, {"member": "bare Pt(111)", "note": "Its own record lists a doubt.", "r²SCAN+rVV10": -1.75, "rev-vdW-DF2": -1.13, "RPBE": 0.4}, {"member": "bare Rh(111)", "note": "Its value was withheld."}, {"member": "bare Ru(0001)", "note": "A path with no barrier was found."}, {"member": "bare Ta(110)", "note": "No saddle was found, and the barrier is unknown."}, {"member": "bare TiN(100)", "note": "Its own record lists a doubt. Its path starts with one bond already parted, for which no saddle was located.", "r²SCAN+rVV10": -6.98, "rev-vdW-DF2": -5.6, "RPBE": -4.18}, {"member": "bare W(110)", "note": "Its value was withheld."}, {"member": "bare cubic TaN(100), distorted", "note": "No saddle was found, and the barrier is unknown."}], "agreement": {"margin": 0.03, "all methods but RPBE": {"on_each_member's_sign": {"agree": 4, "disagree": 0}, "on_each_pair's_order": {"agree": 6, "disagree": 0}}, "all methods": {"on_each_member's_sign": {"agree": 3, "disagree": 1}, "on_each_pair's_order": {"agree": 6, "disagree": 0}}, "rev-vdW-DF2 against r²SCAN+rVV10": {"on_each_member's_sign": {"agree": 4, "disagree": 0}, "on_each_pair's_order": {"agree": 6, "disagree": 0}, "mean_difference": 0.85, "mean_absolute_difference_as_percent_of_the_mean_size": 16.0, "mean_absolute_difference_in_changes_between_members_as_percent_of_their_mean_size": 9.2}, "RPBE against r²SCAN+rVV10": {"on_each_member's_sign": {"agree": 3, "disagree": 1}, "on_each_pair's_order": {"agree": 6, "disagree": 0}, "mean_difference": 2.48, "mean_absolute_difference_as_percent_of_the_mean_size": 46.8, "mean_absolute_difference_in_changes_between_members_as_percent_of_their_mean_size": 11.9}}}, {"quantity": "the reaction energy, in eV", "methods_and_checks": ["Plane-wave PAW DFT on slabs in the DFT code, with no zero-point terms. A learned potential proposed the structures, r²SCAN+rVV10 converged them, and any other method is a single point on those. This sort of step missed our check against measurements. Against 10 barriers from the gas to the dissociation of H₂, CH₄ and NH₃ on elemental metals, derived from experiments, r²SCAN+rVV10 was off by 0.34 eV on average (55% of their mean size), and too low in 9. Of 24 differences over 0.3 eV between those cases, r²SCAN+rVV10 had the right sign in 24, and was off by 0.26 eV (35%) on average. Most of the references are for a rigid face, where ours relaxes. That of H₂ on Ru is on the way in from the gas, where ours is a later saddle. No precursor was checked. RPBE has no dispersion term, so can put a state that dispersion binds, as it does a large adsorbed molecule, far too high. The methods' agreement is therefore also counted without it."], "members": [{"member": "bare Al(111)", "note": "Other bonds changed too, so its value isn't this step's."}, {"member": "bare Cu(111)", "note": "Its own record lists a doubt.", "r²SCAN+rVV10": -3.25, "rev-vdW-DF2": -2.12, "RPBE": -0.56}, {"member": "bare Ir(111)", "note": "Its own record lists a doubt.", "r²SCAN+rVV10": -4.02, "rev-vdW-DF2": -3.31, "RPBE": -1.82}, {"member": "bare Mo(110)", "note": "Other bonds changed too, so its value isn't this step's."}, {"member": "bare Pt(111)", "note": "Its own record lists a doubt.", "r²SCAN+rVV10": -2.68, "rev-vdW-DF2": -1.92, "RPBE": -0.41}, {"member": "bare Rh(111)", "note": "Its own record lists a doubt.", "r²SCAN+rVV10": -4.33, "rev-vdW-DF2": -3.68, "RPBE": -2.2}, {"member": "bare Ru(0001)", "note": "Its own record lists a doubt. A deeper minimum, in which a bond had already parted, isn't counted.", "r²SCAN+rVV10": -6.0, "rev-vdW-DF2": -5.28, "RPBE": -3.67}, {"member": "bare Ta(110)", "note": "Other bonds changed too, so its value isn't this step's."}, {"member": "bare TiN(100)", "note": "Its own record lists a doubt.", "r²SCAN+rVV10": -7.96, "rev-vdW-DF2": -6.48, "RPBE": -5.41}, {"member": "bare W(110)", "note": "Other bonds changed too, so its value isn't this step's."}], "agreement": {"margin": 0.03, "all methods but RPBE": {"on_each_member's_sign": {"agree": 6, "disagree": 0}, "on_each_pair's_order": {"agree": 15, "disagree": 0}}, "all methods": {"on_each_member's_sign": {"agree": 6, "disagree": 0}, "on_each_pair's_order": {"agree": 15, "disagree": 0}}, "rev-vdW-DF2 against r²SCAN+rVV10": {"on_each_member's_sign": {"agree": 6, "disagree": 0}, "on_each_pair's_order": {"agree": 15, "disagree": 0}, "mean_difference": 0.908, "mean_absolute_difference_as_percent_of_the_mean_size": 19.3, "mean_absolute_difference_in_changes_between_members_as_percent_of_their_mean_size": 15.6}, "RPBE against r²SCAN+rVV10": {"on_each_member's_sign": {"agree": 6, "disagree": 0}, "on_each_pair's_order": {"agree": 15, "disagree": 0}, "mean_difference": 2.36, "mean_absolute_difference_as_percent_of_the_mean_size": 50.2, "mean_absolute_difference_in_changes_between_members_as_percent_of_their_mean_size": 11.2}}}, {"quantity": "the adsorption energy, in eV", "methods_and_checks": ["Plane-wave PAW DFT on slabs in the DFT code, with no zero-point terms. A learned potential proposed the structures, r²SCAN+rVV10 converged them, and any other method is a single point on those. This sort of step missed our check against measurements. Against 10 barriers from the gas to the dissociation of H₂, CH₄ and NH₃ on elemental metals, derived from experiments, r²SCAN+rVV10 was off by 0.34 eV on average (55% of their mean size), and too low in 9. Of 24 differences over 0.3 eV between those cases, r²SCAN+rVV10 had the right sign in 24, and was off by 0.26 eV (35%) on average. Most of the references are for a rigid face, where ours relaxes. That of H₂ on Ru is on the way in from the gas, where ours is a later saddle. No precursor was checked. RPBE has no dispersion term, so can put a state that dispersion binds, as it does a large adsorbed molecule, far too high. The methods' agreement is therefore also counted without it."], "members": [{"member": "bare Cu(111)", "note": "Its own record lists a doubt. Its path starts with one bond already parted, for which no saddle was located.", "r²SCAN+rVV10": -3.62, "rev-vdW-DF2": -2.58, "RPBE": -0.97}, {"member": "bare Ir(111)", "note": "Its own record lists a doubt.", "r²SCAN+rVV10": -3.4, "rev-vdW-DF2": -2.8, "RPBE": -1.27}, {"member": "bare Pt(111)", "note": "Its own record lists a doubt.", "r²SCAN+rVV10": -2.36, "rev-vdW-DF2": -1.77, "RPBE": -0.49}, {"member": "bare Rh(111)", "note": "Its own record lists a doubt.", "r²SCAN+rVV10": -3.52, "rev-vdW-DF2": -2.93, "RPBE": -1.64}, {"member": "bare Ru(0001)", "note": "Its own record lists a doubt. A deeper minimum, in which a bond had already parted, isn't counted.", "r²SCAN+rVV10": -4.76, "rev-vdW-DF2": -4.09, "RPBE": -2.42}], "agreement": {"margin": 0.03, "all methods but RPBE": {"on_each_member's_sign": {"agree": 5, "disagree": 0}, "on_each_pair's_order": {"agree": 8, "disagree": 2}}, "all methods": {"on_each_member's_sign": {"agree": 5, "disagree": 0}, "on_each_pair's_order": {"agree": 8, "disagree": 2}}, "rev-vdW-DF2 against r²SCAN+rVV10": {"on_each_member's_sign": {"agree": 5, "disagree": 0}, "on_each_pair's_order": {"agree": 8, "disagree": 2}, "mean_difference": 0.698, "mean_absolute_difference_as_percent_of_the_mean_size": 19.8, "mean_absolute_difference_in_changes_between_members_as_percent_of_their_mean_size": 19.5}, "RPBE against r²SCAN+rVV10": {"on_each_member's_sign": {"agree": 5, "disagree": 0}, "on_each_pair's_order": {"agree": 8, "disagree": 2}, "mean_difference": 2.17, "mean_absolute_difference_as_percent_of_the_mean_size": 61.6, "mean_absolute_difference_in_changes_between_members_as_percent_of_their_mean_size": 40.2}}}]}